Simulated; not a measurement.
{"formula": "Ba4Co6F19", "space_group": "C2", "property": "effective masses", "method": {"name": "r²SCAN+U without spin–orbit coupling or phonons, as the bare bands' conductivity masses, averaged over each edge's carriers at 300 K", "program": "The DFT code and BoltzTraP2 26.3.1"}, "notes": ["A carrier's mass is the harmonic mean over directions.", "The distance to the next band is the least at one k-point, among the states within 0.1 eV of the edge.", "A density-of-states mass is that of one band with both spins which would hold as many carriers.", "The moments are held in their order, which a real crystal may have lost at 300 K. Another order, even of nearly the same energy, can halve or double a heavy mass.", "Values are capped at 50 mₑ. A heavier mass is only rough, and the interpolation's noise can make it far too light.", "These masses can depend strongly on the U, and with the same U two codes differed by a quarter in one of our tests. Real carriers in such a crystal may hop as small polarons, which are left out.", "Coordinates of k are in the reciprocal axes of the conventional cell.", "The remaining notes are on the crystal's structure and ground state.", "In our tests on five chlorides and bromides, the gap in r²SCAN with a U was up to 1.5 eV too narrow. We have tested no fluoride, whose gap may be several eV too narrow.", "r²SCAN+U can choose the wrong magnetic order, or give one to a crystal that really has none.", "With a U, an order of the d orbitals can distort a crystal far more than it really does."], "caution": "Some of these results are doubtful; see the notes after them.", "values": {"electron_mass_mₑ": "over 50", "electron_masses_by_direction_mₑ": {"at 3° from the normal to the bc plane": "over 50", "at 3° from c": "over 50", "along b": "over 50"}, "electron_density_of_states_mass_mₑ": 30, "effective_density_of_conduction_states_at_300_K_per_cm3": 4.2e+21, "conduction_bottom_at": "Γ", "distance_to_the_next_conduction_band_of_its_spin_eV": 0.01, "distance_to_the_conduction_bottom_of_the_other_spin_eV": 0.02, "hole_mass_mₑ": "over 50", "hole_masses_by_direction_mₑ": {"at 18° from the normal to the bc plane": "over 50", "across that direction": "over 50"}, "hole_density_of_states_mass_mₑ": 18, "effective_density_of_valence_states_at_300_K_per_cm3": 2e+21, "valence_top_at": "zone-boundary point k = (1, 0, 0)", "distance_to_the_next_valence_band_of_its_spin_eV": 0.89, "distance_to_the_valence_top_of_the_other_spin_eV": 2.23}, "structure": {"cell": {"a": 13.313, "b": 9.456, "c": 9.352, "beta": 134.47}, "sites": [["Ba", "4c", 0.1666, 0, 0.5], ["Ba", "4c", 0.1667, 0.3332, 0.8343], ["Co", "2a", 0, 0.0038, 0], ["Co", "2a", 0, 0.327, 0], ["Co", "4c", 0.0019, 0.6704, 0.1402], ["Co", "4c", 0.1579, 0.6666, 0.6569], ["F", "2b", 0, 0.1677, 0.5], ["F", "2b", 0, 0.5162, 0.5], ["F", "2b", 0, 0.817, 0.5], ["F", "4c", 0.0003, 0.1661, 0.1484], ["F", "4c", 0.0415, 0.453, 0.2088], ["F", "4c", 0.0468, 0.8844, 0.8754], ["F", "4c", 0.1662, 0.6283, 0.8764], ["F", "4c", 0.1691, 0.7097, 0.4565], ["F", "4c", 0.1758, 0.6591, 0.174], ["F", "4c", 0.2115, 0.3342, 0.171], ["F", "4c", 0.2119, 0.9976, 0.254]], "relaxed_in": "r²SCAN+U (U = 2.3 eV on Co)", "starting_structure": "a calculated one from the Alexandria database"}, "ground_state": {"method": "r²SCAN+U", "program": "dft", "energy_above_hull_meV_per_atom": 48, "magnetic_order": "ferrimagnetic"}, "notes_on_the_results": {"notes": ["The conduction band comes within 0.02 eV of its bottom at the zone-boundary point k = (0.5, 0.5, 0) too.", "Electrons, whose edge lies at Γ: 220 mₑ at 3° from the normal to the bc plane, 3400 at 3° from c and 3500 along b, with a harmonic mean of 580. Their band comes within 0.02 eV of that edge at the zone-boundary point k = (0.5, 0.5, 0), where the gap counts as direct. Their density-of-states mass, that of one band with both spins which would hold as many carriers as all their valleys do, is 30.3 mₑ. At the edge's own wavevector, the next band of its spin lies 0.01 eV higher. Among the states within 0.1 eV of the edge, that vertical distance is no smaller. The other spin's edge lies about 0.02 eV higher.", "The valence band comes within 0.02 eV of its top at the zone-boundary point k = (0.5, 0.5, 0) too.", "Holes, whose edge lies at the zone-boundary point k = (1, 0, 0): 880 mₑ at 18° from the normal to the bc plane and 1500 across that direction, with a harmonic mean of 1200. Their band comes within 0.02 eV of that edge at the zone-boundary point k = (0.5, 0.5, 0), where the gap counts as direct. Their density-of-states mass, that of one band with both spins which would hold as many carriers as all their valleys do, is 18.4 mₑ. At the edge's own wavevector, the next band of its spin lies 0.90 eV lower. Among the states within 0.1 eV of the edge, that vertical distance falls to about 0.89 eV. The other spin's edge lies about 2.23 eV lower.", "HSE06 puts a band edge in another valley, so the masses may differ from these.", "The remaining notes are on the crystal's structure and ground state.", "The crystal's relaxation began in space group I23 with 29 atoms in the primitive cell, and didn't keep that symmetry.", "The lowest calculated mixture of competing phases rests on the fitted energy of Co, with which that metal's compounds are usually off by 0.1 eV for each of its atoms, and seldom by over 0.3. Alloys and other metal-rich compounds of Co are left out in r²SCAN+U, and one of them might lower the mixture."], "on_the_method": {"known_error": "We have no test on magnets or on bands as narrow as its electrons' and holes', whose masses depend strongly on the functional and the U, and whose real carriers often hop as small polarons."}}, "run_times": {"this_property": ["r²SCAN+U single point with band energies, 5 runs (29 atoms, 6×6×6 k-mesh, spin-polarised): from 94 s (bands at 1 k-point) to 5.2 min (bands at 320 k-points) on 16 vCPUs (AMD EPYC), summing to 16 min.", "BoltzTraP2, band interpolation and Boltzmann transport (29 atoms, 6 bands, 39 irreducible k-points): 5 s on 4 vCPUs (AMD EPYC).", "Together these used 4.2 vCPU-hours."]}}